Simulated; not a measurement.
{"formula": "Mn3Sc3S8", "space_group": "C2/m", "property": "refractive index and optical absorption", "method": {"name": "r²SCAN by independent particles, moved to HSE06's gap, without excitons, local fields, phonons or spin–orbit coupling", "program": "dft", "known_error": "We have no test on magnets, and in our tests on 54 other crystals with direct gaps over 1.2 eV, it missed the refractive index measured below the gap by 3% on average."}, "notes": ["HSE06 can hold up moments and open a false gap in a compound that is really a metal, as many with one d electron or a mixed valence are.", "The onsets share the error of HSE06's gap. In our tests on 44 magnetic insulators of 3d metals, HSE06 missed the measured gap, mostly an edge of absorption, by 0.7 eV on average, and was usually too wide.", "The remaining notes are on the crystal's structure and ground state.", "r²SCAN can choose the wrong magnetic order, or give one to a crystal that really has none."], "caution": "Some of these results are doubtful; see the notes after them.", "structure": {"cell": {"a": 12.965, "b": 7.386, "c": 7.326, "beta": 124.16}, "sites": [["Mn", "2a", 0, 0, 0], ["Mn", "4i", 0.3781, 0, 0.6303], ["Sc", "2c", 0, 0, 0.5], ["Sc", "4e", 0.25, 0.25, 0], ["S", "4i", 0.2391, 0, 0.7471], ["S", "4i", 0.2484, 0, 0.2389], ["S", "8j", 0.0077, 0.2315, 0.7713]], "relaxed_in": "r²SCAN", "starting_structure": "a calculated one from the Alexandria database"}, "values": {"refractive_index_at_long_wavelengths": 2.87, "electronic_permittivity": 8.23, "refractive_index_at_589_nm": 2.64, "refractive_index_at_589_nm_by_polarisation": {"along b": 2.68, "at 19° from a": 2.55, "at 15° from c": 2.74}, "birefringence_at_long_wavelengths": 0.27, "birefringence_at_589_nm": 0.195, "abbe_number": null, "onset_of_direct_absorption_at_1_per_μm_eV": 1.16, "onset_above_band_gap_eV": 0.14, "onset_of_direct_absorption_at_10_per_μm_eV": 1.22, "direct_absorption_at_589_nm_per_μm": 10, "efficiency_of_an_ideal_solar_cell_0.5_μm_thick_by_direct_absorption_percent": 28.1}, "ground_state": {"method": "r²SCAN", "program": "dft", "energy_above_hull_meV_per_atom": 22, "magnetic_order": "antiferromagnetic", "kind_of_order_is_decided_in_this_method": false}, "notes_on_the_results": {"notes": ["Every transition is moved up by 0.61 eV, which makes the least direct gap 1.16 eV, as in HSE06. The band gap in HSE06 is 1.02 eV, and without phonons nothing is absorbed between the two.", "The transition across r²SCAN's least direct gap is weak: its Kane energy 2|p|²/m is 0.35 eV, as a mean over polarisations. The first transition at that point whose mean Kane energy is 1 eV or more lies 2.54 eV higher. But absorption is strong just above that gap, so the transition across the least direct gap doesn't describe the edge.", "Some polarisation reaches 1 per μm at 1.16 eV, and at 1.40 eV all of them do, a spread of 0.24 eV. The first polarisation lies at 8° from a and the last nearly perpendicular to the ab plane, 86° apart.", "Up to 8 eV, the mean ε₂, smoothed by 0.1 eV, has peaks of 5.3 at 1.4 eV, 8.5 at 3.8 eV and 7.6 at 6.0 eV.", "Light of 589 nm lies above the direct gap, so the index there is the real part of a complex one, which we haven't tested and which can change fast with the wavelength. The mean index rises by 0.0545 from 656 to 486 nm, for an Abbe number of 30.0, which doesn't count, since the crystal absorbs at or near those wavelengths.", "Sunlight (AM1.5G) offers 46.9 mA/cm² above the band gap of 1.02 eV, of which a film 500 nm thick on a mirror, with no reflection at its front, absorbs 41.7 by direct transitions. With only the radiative loss of a perfect absorber with that gap, a film's efficiency would be 28.1%. That is as uncertain as the absorption near the edge.", "The shift exceeds the gap that it corrects, so the strength of the absorption near the edge is uncertain. Where that absorption is strong, the index is uncertain too, even at long wavelengths. In a magnet one shift for all transitions is crude, and those within an ion's own shell, which colour many such crystals, are missing.", "The remaining notes are on the crystal's structure and ground state.", "The crystal's relaxation began in space group R-3m with 14 atoms in the primitive cell, and didn't keep that symmetry.", "The magnetic order is undecided, since the lowest states are too close to rank with confidence.", "Against the structure on which the magnetic orders were first compared, the lowest one's relaxation strains the crystal by up to 2.0% and shifts atoms by up to 0.10 Å.", "Without a U, the gap in r²SCAN of a compound with moments on an open d shell can be several times too narrow."]}, "run_times": {"this_property": ["HSE06 single point with band energies (28 atoms, 15 k-points, bands at 7 k-points, spin-polarised): 86 s on 16 vCPUs (AMD EPYC).", "r²SCAN single point with independent-particle optics (28 atoms, 200 k-points, 297 bands, k·p interpolation between the k-points, spin-polarised): 5.9 min on 16 vCPUs (AMD EPYC).", "r²SCAN single point with independent-particle optics (28 atoms, 200 k-points, 1 k-point for the optics, 100 empty bands, spin-polarised): 1.7 min on 16 vCPUs (AMD EPYC).", "Together these used 2.4 vCPU-hours."]}}